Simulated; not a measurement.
{"property": "segregation of a dopant, solute or vacancy to a planar fault", "host": "Ru", "host_structure": "fcc", "fault": "coherent twin boundary on (1 1 1)", "guest": "Sb on a site of Ru", "series": ["Guests on sites of Ru at the coherent twin boundary on (1 1 1) in fcc Ru"], "definition": "A segregation energy is that of the cell with the guest at a site, less that with it at the reference, 8.7 Å from the fault's middle. A negative one means that the fault binds the guest.", "method": "r²SCAN, with plane waves and PAW, in a fixed periodic cell of 192 sites, in which the faults lie 17 Å apart and the guest 9.3 Å from its images. The learned potential PET-MAD, which knows no charge, relaxed 15 starts, with the guest or its neighbours pushed off each site. r²SCAN relaxed every atom, from each ideal site, keeping each start's symmetry. The plane waves faded out smoothly about a cutoff of 450 eV, with Gaussian smearing of 0.2 eV, and energies are taken to zero width. It was relaxed on 4×4×1 k-points, and its energy is on 7×7×2. The DFT code's search for lower electronic states ran on each final structure, on the coarser mesh, and included magnetic ones. PBEsol and RPBE repeated the main sites as single points on r²SCAN's structures, at 360 and 360 eV. The structures were scaled by 0.996 for PBEsol and 1.012 for RPBE, which brings the pure host to that functional's own volume. There is no spin–orbit coupling, and no vibration or temperature. Neighbours are listed out to 3.27 Å, or to 1.22 times the nearest one's distance if that is more.", "known_errors": "No segregation energy has been checked directly. The changes that they imply in an intrinsic fault's energy missed their check against four measured alloys of Cu and Ag, with 5 to 10% of solute: all fell, as measured, but the median error was 75% (8 mJ/m²), and the three of Cu fell too far. Wider or longer cells, or denser k-meshes, moved the energies of ten substitutional solutes in nonmagnetic elemental metals by 0.005 eV (5%) on average, and at most by 0.02. Larger cells weren't tried in compounds. A search with three times the starts and no symmetry changed one of 13 cases drawn at random, none of them an interstitial, by over 0.01 eV. That was Ni in TiN, by 0.06, which can leave its site in several directions. A metal's expansion is an estimate, corrected by the finer mesh's stress and a guessed stiffness, and can differ by 0.05 Å from its relaxed structure's.", "doubts": ["Some of these results are doubtful; see the notes after them."], "segregation_energy_on_the_site_nearest_the_fault's_middle_eV": {"r2SCAN": 0.414, "PBEsol": 0.382, "RPBE": 0.388}, "agreement": "The methods agree on the sign. They span 0.032, or 8% of their mean size.", "lowest_site_near_the_fault": {"height_ang": -4.36, "segregation_energy_eV": {"r2SCAN": -0.014, "PBEsol": -0.02, "RPBE": -0.014}}, "sites": [{"height_ang": 0.0, "segregation_energy_eV": {"r2SCAN": 0.414, "PBEsol": 0.382, "RPBE": 0.388}, "r2SCAN": {"without_the_guest": {"stacking": "hexagonal", "neighbours_ang": "6 Ru at 2.638, 6 Ru at 2.677", "bader_charge_e": 0.01}, "neighbours_ang": "6 Ru at 2.719, 6 Ru at 2.760", "move_off_the_site_ang": 0.0, "bader_charge_e": 0.4, "segregation_on_the_coarser_mesh_eV": 0.457}}, {"height_ang": -2.14, "segregation_energy_eV": {"r2SCAN": 0.349, "PBEsol": 0.327, "RPBE": 0.321}, "r2SCAN": {"without_the_guest": {"stacking": "cubic", "neighbours_ang": "3 Ru at 2.638, 6 Ru at 2.677, 3 Ru at 2.709", "bader_charge_e": 0.0}, "neighbours_ang": "3 Ru at 2.745, 3 Ru at 2.751, 6 Ru at 2.766", "move_off_the_site_ang": 0.07, "bader_charge_e": 0.37, "segregation_on_the_coarser_mesh_eV": 0.377}}, {"height_ang": -4.36, "segregation_energy_eV": {"r2SCAN": -0.014, "PBEsol": -0.02, "RPBE": -0.014}, "r2SCAN": {"without_the_guest": {"stacking": "cubic", "neighbours_ang": "3 Ru at 2.661, 6 Ru at 2.677, 3 Ru at 2.709", "bader_charge_e": -0.01}, "neighbours_ang": "6 Ru at 2.759, 3 Ru at 2.770, 3 Ru at 2.796", "move_off_the_site_ang": 0.01, "bader_charge_e": 0.34, "segregation_on_the_coarser_mesh_eV": -0.018}}, {"height_ang": -6.53, "segregation_energy_eV": {"r2SCAN": 0.147}, "r2SCAN": {"without_the_guest": {"stacking": "cubic", "neighbours_ang": "3 Ru at 2.661, 6 Ru at 2.677, 3 Ru at 2.682", "bader_charge_e": 0.01}, "neighbours_ang": "6 Ru at 2.759, 3 Ru at 2.770, 3 Ru at 2.776", "move_off_the_site_ang": 0.0, "bader_charge_e": 0.36, "segregation_on_the_coarser_mesh_eV": 0.121}}, {"height_ang": -8.72, "role": "the reference", "stands_at_eV": 0.0, "r2SCAN": {"without_the_guest": {"stacking": "cubic", "neighbours_ang": "6 Ru at 2.677, 6 Ru at 2.682", "bader_charge_e": 0.0}, "neighbours_ang": "6 Ru at 2.761, 6 Ru at 2.777", "move_off_the_site_ang": 0.0, "bader_charge_e": 0.34}}], "change_in_the_fault's_energy_for_each_percent_of_those_sites_mJ_per_m2": {"about": "It's an estimate for dilute guests spread at random, with no segregation. One part sums the energies on the 5 atomic planes of Ru nearest the fault, and is uncertain by about 19.0, from the reference alone. The other is from the fault's own stress, as each per cent changes the lattice by +0.161%, taken as alike along all axes.", "r2SCAN": 21.8, "its_parts": {"from_the_sites": 28.0, "from_the_lattice": -6.2}}, "relaxation_volume_at_the_reference_from_the_cell's_pressure_r2SCAN_ang3": 6.5, "clean_fault_r2SCAN": {"energy_mJ_per_m2": -252, "expansion_along_the_normal_ang": -0.04, "volume_for_each_site_ang3": 13.53}, "perfect_crystal_r2SCAN": {"space_group": "Fm-3m (225)", "unstrained_cell_to_which_the_indices_refer": {"a_ang": 3.786, "b_ang": 3.786, "c_ang": 3.786, "alpha": 90.0, "beta": 90.0, "gamma": 90.0}, "bulk_modulus_at_fixed_shape_and_sites_GPa": 332}, "structures_r2SCAN": {"about": "The atoms are those nearest the guest, in Å from it, with z along the fault's normal.", "cell_ang": [[8.031, -4.636, 0.0], [0.0, 9.273, 0.0], [0.0, 0.0, 34.883]], "at_a_height_of_0.0_ang": ["Sb 0.000 0.000 0.000", "Ru 1.348 2.361 0.000", "Ru 2.719 -0.013 0.000", "Ru -1.371 -2.348 0.000", "Ru 1.371 -2.348 0.000", "Ru -2.719 -0.013 0.000", "Ru -1.348 2.361 0.000", "Ru -1.400 0.808 -2.237", "Ru -1.400 0.808 2.237", "Ru 0.000 -1.616 -2.237", "Ru 0.000 -1.616 2.237", "Ru 1.400 0.808 -2.237", "Ru 1.400 0.808 2.237", "Ru -2.675 -1.544 -2.145", "Ru -2.675 -1.544 2.145", "Ru 2.675 -1.544 -2.145", "Ru 2.675 -1.544 2.145", "Ru 0.000 3.089 -2.145", "Ru 0.000 3.089 2.145", "Ru -2.684 3.087 -2.148", "Ru -2.684 3.087 2.148", "Ru 1.331 -3.868 -2.148", "Ru 1.331 -3.868 2.148", "Ru 4.013 2.317 0.000", "Ru 0.000 -4.634 0.000", "Ru -4.013 2.317 0.000", "Ru -1.331 -0.768 -4.375", "Ru -1.331 -0.768 4.375", "Ru 0.000 1.537 -4.375", "Ru 0.000 1.537 4.375"], "at_the_reference": ["Sb 0.000 0.000 0.000", "Ru 1.381 2.391 0.000", "Ru 2.761 0.000 0.000", "Ru -1.381 -2.391 0.000", "Ru 1.381 -2.391 0.000", "Ru -2.761 0.000 0.000", "Ru -1.381 2.391 0.000", "Ru 1.384 0.799 -2.271", "Ru -1.384 -0.799 2.271", "Ru 1.384 -0.799 2.271", "Ru 0.000 -1.598 -2.271", "Ru 0.000 1.598 2.271", "Ru -1.384 0.799 -2.271", "Ru 2.664 1.538 2.185", "Ru -2.664 -1.538 -2.185", "Ru 0.000 -3.076 2.185", "Ru 2.664 -1.538 -2.185", "Ru -2.664 1.538 2.185", "Ru 0.000 3.076 -2.185", "Ru 4.015 2.318 0.000", "Ru 0.000 4.636 0.000", "Ru 4.015 -2.318 0.000", "Ru 1.334 0.770 4.376", "Ru -4.008 -0.780 2.202", "Ru 2.680 3.081 -2.202", "Ru -2.680 -3.081 2.202", "Ru 4.008 0.780 -2.202", "Ru -1.334 -0.770 -4.376", "Ru -1.328 -3.861 -2.202", "Ru 0.000 -1.540 4.376"]}, "notes_on_the_results": {"doubts": ["The two farthest sites differ by 0.147 eV, or 36% of the largest energy near the fault, so the reference is that uncertain."]}, "run_times": ["r²SCAN relaxation of the perfect crystal, in the DFT code (1 atoms): 14 s on 8 vCPUs (AMD EPYC).", "r²SCAN relaxation of a fault, with single points of it and of the perfect crystal, in the DFT code (16 atoms): 452 s on 16 vCPUs (AMD EPYC).", "a search of a guest's sites and forms on the learned potential PET-MAD (192 atoms): 116 s on 16 vCPUs (AMD EPYC).", "r²SCAN runs of the wide cell without a guest, in the DFT code, 2 runs (192 atoms): 241 to 582 s each on 16 vCPUs (AMD EPYC, Intel Xeon).", "r²SCAN relaxation and single point of a guest at one site, in the DFT code, 5 runs (192 atoms): 1,619 to 1,990 s each on 32 vCPUs (AMD EPYC, AMD EPYC 9755, Intel Xeon).", "PBEsol search for the perfect crystal's volume, in the DFT code (1 atoms): 8 s on 8 vCPUs (AMD EPYC).", "PBEsol single points on r²SCAN's structures, in the DFT code, 4 runs (192 atoms): 716 to 2,024 s each on 16 vCPUs (AMD EPYC, Intel Xeon, Intel Xeon 6975P-C).", "RPBE search for the perfect crystal's volume, in the DFT code (1 atoms): 7 s on 8 vCPUs (AMD EPYC).", "RPBE single points on r²SCAN's structures, in the DFT code, 4 runs (192 atoms): 1,068 to 1,949 s each on 16 vCPUs (AMD EPYC, Intel Xeon, Intel Xeon 6975P-C)."]}